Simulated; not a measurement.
{"formula": "(O2)BiF6", "space_group": "P-1", "property": "Bader charges", "method": {"name": "r²SCAN+rVV10, with Bader's analysis of the density", "program": "our DFT code", "known_error": "In our tests on over 100 crystals, our DFT code's and VASP's mean charges of an element differed by 0.01 e in the median, and by about 0.3 e at most, in perchlorates, where our DFT code's match a calculation with all the electrons."}, "notes": ["A Bader charge is not an oxidation state: in a salt it's usually smaller, and in an alloy it also counts how the atoms share the space.", "Our own script averages the atoms' charges, and gives any maximum of the density on a bond between two like atoms of a non-metal or metalloid to those atoms.", "The values leave out spin–orbit coupling.", "The remaining notes are on the crystal's structure and ground state.", "r²SCAN+rVV10 can choose the wrong magnetic order, or give one to a crystal that really has none."], "caution": "The crystal's structure or ground state is in some doubt; see the notes after the results.", "values": {"mean_charges_e": {"Bi": 3.01, "O": 0.31, "F": -0.61}, "mean_basin_volumes_Å3": {"Bi": 11.6, "O": 10.6, "F": 14.8}}, "structure": {"cell": {"a": 5.064, "b": 6.444, "c": 7.522, "alpha": 88.91, "beta": 95.77, "gamma": 83.37}, "sites": [["Bi", "2i", 0.3233, 0.277, 0.1983], ["O", "2i", 0.0395, 0.2036, 0.6019], ["O", "2i", 0.2576, 0.174, 0.658], ["F", "2i", 0.0099, 0.3883, 0.3317], ["F", "2i", 0.1109, 0.2958, 0.9616], ["F", "2i", 0.214, -0.007, 0.25], ["F", "2i", 0.4352, 0.5597, 0.1746], ["F", "2i", 0.3419, 0.8746, 0.8786], ["F", "2i", 0.4834, 0.7493, 0.5484]], "relaxed_in": "r²SCAN+rVV10", "starting_structure": "a calculated one from the Alexandria database"}, "ground_state": {"method": "r²SCAN+rVV10", "program": "our DFT code", "energy_above_hull_meV_per_atom": 0, "magnetic_order": "antiferromagnetic", "kind_of_order_is_decided_in_this_method": false}, "notes_on_the_results": {"notes": ["The remaining notes are on the crystal's structure and ground state.", "The crystal's relaxation moved far from the starting structure.", "Started from a learned potential's guess instead, DFT relaxes the crystal into another form, with space group P-1 and 14.21 Å³ per atom, which is 4 meV per atom lower.", "Where a spin is spread over several atoms, as here, the gap in r²SCAN+rVV10 was typically about half of HSE06's in our tests."]}, "run_times": {"this_property": ["Our DFT code, r²SCAN+rVV10 single point with Bader charges (18 atoms, 168 k-points, spin-polarised): 2.0 min on 16 vCPUs (AMD EPYC)."]}}